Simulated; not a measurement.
{"formula": "Ta4CoP", "space_group": "P4/mcc", "property": "surface energy and work function", "of": {"face": "(1 1 0)", "terminations": ["Ta, with Ta at 0.10 Å beneath it as cut", "Ta, with CoP at 0.76 Å beneath it as cut"]}, "method": {"name": "r²SCAN on a slab", "program": "dft", "known_error": "In our r²SCAN tests, work functions were 0.2 eV too low on average and up to 0.7 (37 faces of 16 crystals), and five elements' mean surface energies within 21% of measurement; compounds' are untested."}, "notes": ["The slab has no spin, so any moment that Co would take up at the face is left out.", "The surface stress is rough: in our test on one face of a metal, it went from 0.8 to 1.9 N/m with the mesh and the thickness.", "The cut breaks 41.9 Ta–Ta (2.81 to 3.30 Å), 9.3 Ta–Co (2.56 Å) and 9.3 Ta–P (2.65 Å) bonds per nm², for the two new faces together.", "The slab's two sides differ, so its energy and stress are their means, and any pair of numbers is in the order of the terminations.", "The slab is bare and stoichiometric. A learned potential (PET-OMat) chose its cut and starting positions, from which r²SCAN relaxed it, with its middle held. A reconstruction may have been missed, and no other thickness was tried.", "The values leave out spin–orbit coupling.", "The remaining notes are on the crystal's structure and ground state.", "A real form can lie above another if it is made at high pressure or temperature. DFT can also misrank two forms, as r²SCAN puts rutile above anatase, and hcp Co above bcc.", "r²SCAN puts the magnetic metals Cr, Fe and Co too low in energy beside many of their compounds, so one that has been made can seem unstable, most of all where that element is among its competing phases."], "structure": {"cell": {"a": 6.109, "c": 4.967}, "sites": [["Ta", "8m", 0.1566, 0.3319, 0], ["Co", "2a", 0, 0, 0.25], ["P", "2c", 0.5, 0.5, 0.25]], "relaxed_in": "r²SCAN", "starting_structure": "a calculated one from the Materials Project", "slab": {"atoms": 36, "thickness_A": 13.0, "surface_cell": {"a": 4.97, "b": 8.64, "gamma": 90.0}}}, "values": {"mean_surface_energy_J_per_m2": 3.04, "work_function_eV": [4.21, 3.62], "mean_tensile_surface_stress_averaged_over_directions_N_per_m": 1.9, "outer_atoms_move_out_from_slab_middle_A": [{"Ta": -0.31}, {"Ta": -0.24}]}, "ground_state": {"method": "r²SCAN", "program": "dft", "energy_above_hull_meV_per_atom": 109, "magnetic_order": "none"}, "notes_on_the_results": {"notes": ["Another cut of this face gives 3.06 J/m², as the mean of its two sides.", "Another cut of this face gives 3.07 J/m².", "The remaining notes are on the crystal's structure and ground state.", "The crystal lies 109 meV per atom above another structure of this formula, one built by analogy with a form of Ta₄CoNi, in space group I422."]}, "run_times": {"this_property": ["The learned potential PET-OMat, first guess at the structure, which DFT may not use (12 atoms): 12 s on 4 vCPUs (AMD EPYC).", "The learned potential PET-OMat, screening and relaxations of candidate slabs, 3 runs (at most 112 atoms): from 27 s (1 face) to 92 s (13 faces) on 16 vCPUs, summing to 2.5 min.", "r²SCAN relaxation in a fixed cell, 6 runs (cell with vacuum): from 49 s (36 atoms, 36 k-points, 5 steps) to 4.3 min (72 atoms, 24 k-points, 6 steps) on 16 vCPUs (Intel Xeon), summing to 11 min.", "r²SCAN single point, 10 runs: from 12 s (12 atoms, 1,134 k-points) to 3.3 min (72 atoms, 49 k-points, cell with vacuum) on 16 vCPUs, summing to 11 min.", "r²SCAN single point, 2 runs: 23 s (12 atoms, 1,089 k-points) and 48 s (24 atoms, 99 k-points, cell with vacuum) on 16 vCPUs.", "r²SCAN relaxation in a fixed cell (24 atoms, 48 k-points, cell with vacuum, 6 steps): 1.8 min on 4 vCPUs (AMD EPYC).", "Together these used 6.9 vCPU-hours.", "These runs were for 7 cuts of its faces together."]}}